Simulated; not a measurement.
{"formula": "Sr3P14", "space_group": "P2_1/c", "property": "Seebeck coefficient against doping and temperature", "of": {"carriers": "electrons"}, "method": {"name": "Boltzmann equation at a constant relaxation time, on r²SCAN's bands with spin–orbit coupling", "program": "The DFT code and BoltzTraP2 26.3.1", "known_error": "In our only tests with gaps over 1 eV in r²SCAN, on three oxides and TiCoSb, whose gaps reach 2.2 eV, it fell short of all 14 measured coefficients, typically by a third. Our checks add no k-points between the lines that a note describes, so a value can occasionally be off by several times what they show, above all where many bands cross near an edge, as in a supercell."}, "notes": ["Each mass is that of one parabolic band with as many electrons and the same conductivity or Seebeck coefficient.", "The values without an axis are for grains of all orientations side by side. In so low a symmetry the axes are the conductivity's principal ones, which are found anew at each doping and temperature.", "While one sign of carrier conducts, the coefficient depends on how the relaxation time changes with energy, and not on its length. The second set of values has scattering in proportion to the density of states, which in doped crystals missed measurements by more, nearly always falling short, and sometimes had the wrong sign.", "The highest power factor is sought among the dopings of 10¹⁷ to 10²¹ per cm³ that give the coefficient the carriers' own sign, and leave the Fermi level within 0.5 eV of the gap.", "Doping only moves the Fermi level in the static crystal's bands, which is crude at 10²¹ per cm³. Phonon drag and polarons are left out, and whether the crystal can be so doped or so heated isn't calculated.", "The remaining notes are on the crystal's structure and ground state.", "The gap in r²SCAN is typically 20 to 30% too narrow, by our tests."], "structure": {"cell": {"a": 6.386, "b": 12.804, "c": 11.782, "beta": 122.72}, "sites": [["Sr", "2a", 0, 0, 0], ["Sr", "4e", 0.1954, 0.1578, 0.3872], ["P", "4e", 0.0273, 0.1472, 0.6461], ["P", "4e", 0.2454, 0.2273, 0.1376], ["P", "4e", 0.2526, 0.0021, 0.684], ["P", "4e", 0.2792, 0.0822, 0.859], ["P", "4e", 0.3796, 0.7079, 0.7287], ["P", "4e", 0.3888, 0.6758, 0.5485], ["P", "4e", 0.4266, 0.5516, 0.8186]], "relaxed_in": "r²SCAN", "starting_structure": "a calculated one from the Materials Project"}, "values": {"net_doping_per_cm3": [1e+18, 1e+19, 1e+20, 1e+21], "seebeck_coefficient_microvolt_per_K": {"300 K": [-650, -452, -256, -79], "600 K": [-720, -521, -324, -133], "900 K": [-756, -557, -359, -163]}, "seebeck_coefficient_with_scattering_by_density_of_states_microvolt_per_K": {"300 K": [-619, -421, -228, -50], "600 K": [-688, -489, -292, -99], "900 K": [-726, -527, -329, -134]}, "seebeck_coefficient_by_axis_microvolt_per_K": {"best conducting": {"300 K": [-656, -458, -261, -77], "600 K": [-718, -520, -322, -128], "900 K": [-750, -552, -353, -155]}, "second": {"300 K": [-642, -444, -249, -87], "600 K": [-726, -528, -331, -147], "900 K": [-770, -571, -374, -180]}, "third": {"300 K": [-638, -440, -244, -78], "600 K": [-716, -517, -320, -135], "900 K": [-760, -561, -364, -172]}}, "conductivity_over_relaxation_time_1e18_per_ohm_m_s": {"300 K": [0.026, 0.26, 2.6, 21], "600 K": [0.021, 0.21, 2.1, 18], "900 K": [0.017, 0.17, 1.7, 15]}, "conductivity_over_relaxation_time_by_axis_1e18_per_ohm_m_s": {"best conducting": {"300 K": [0.05, 0.5, 4.9, 42], "600 K": [0.04, 0.4, 4.0, 34], "900 K": [0.032, 0.32, 3.1, 27]}, "second": {"300 K": [0.017, 0.17, 1.7, 13], "600 K": [0.014, 0.14, 1.3, 12], "900 K": [0.012, 0.12, 1.1, 10]}, "third": {"300 K": [0.012, 0.12, 1.1, 8.2], "600 K": [0.0086, 0.086, 0.84, 7.1], "900 K": [0.0069, 0.069, 0.68, 6.0]}}, "undoped_seebeck_coefficient_microvolt_per_K": {"900 K": -588}, "undoped_seebeck_coefficient_with_scattering_by_density_of_states_microvolt_per_K": {"900 K": -800}, "undoped_seebeck_coefficient_by_axis_microvolt_per_K": {"best conducting": {"900 K": -864}, "second": {"900 K": -348}, "third": {"900 K": null}}, "undoped_conductivity_over_relaxation_time_1e18_per_ohm_m_s": {"900 K": 4.2e-05}, "undoped_conductivity_over_relaxation_time_by_axis_1e18_per_ohm_m_s": {"best conducting": {"900 K": 6.9e-05}, "second": {"900 K": 3.3e-05}, "third": {"900 K": 2.3e-05}}, "undoped_carriers_of_each_sign_per_cm3": {"900 K": 1800000000000000.0}, "fermi_level_above_the_conduction_band_bottom_eV": {"300 K": [-0.14, -0.08, -0.01, 0.09], "600 K": [-0.33, -0.21, -0.08, 0.06], "900 K": [-0.54, -0.36, -0.18, 0.03]}, "conductivity_mass_in_electron_masses": {"300 K": [1.1, 1.1, 1.1, 1.3], "600 K": [1.4, 1.4, 1.4, 1.6], "900 K": [1.7, 1.7, 1.7, 1.9]}, "seebeck_mass_in_electron_masses": {"300 K": [3.4, 3.4, 3.3, 2.7], "600 K": [2.9, 2.9, 2.9, 2.6], "900 K": [2.5, 2.5, 2.5, 2.3]}, "highest_power_factor_over_relaxation_time_1e10_W_per_m_K2_s": {"300 K": 20, "600 K": 34, "900 K": 40}, "doping_at_that_power_factor_per_cm3": {"300 K": 3e+20, "600 K": 6e+20, "900 K": 8e+20}, "seebeck_coefficient_at_that_power_factor_microvolt_per_K": {"300 K": -171, "600 K": -179, "900 K": -186}, "gap_of_these_bands_eV": 2.09}, "ground_state": {"method": "r²SCAN", "program": "dft", "energy_above_hull_meV_per_atom": 3, "magnetic_order": "none"}, "notes_on_the_results": {"notes": ["The bands have a gap of 2.09 eV, against a gap of 2.10 eV without spin–orbit coupling.", "The sums count the calculated bands' states within 1.2 eV of the band edges, with BoltzTraP2's limit on the Fermi function's argument (fd._FD_XMAX) set to 60. For the second set, our script finds the mean squared velocity at each energy in bins of 0.005 meV, on up to eight randomly shifted k-meshes.", "BoltzTraP2 interpolated the bands from 1,198 k-points that symmetry leaves distinct, and misses further points near the edges by about 2 meV. The crystal's lattice planes lie up to 12.8 Å apart, so each k-point near a band edge was put on a line of 16 across the zone, at right angles to those planes. As a check, the sums were repeated with lines of half as many, and with a Fourier series that is smoother from one line to the next, each time with other random shifts. That changes the given tables of Seebeck coefficients and conductivities by 5% or less, with a coefficient's size taken as at least 86 μV/K and at most 500. Any that it changes by over 5%, or doesn't give, is null, as is an axis's coefficient wherever its conductivity is. So is any mass or power factor that rests on one, or itself changes by over 10%, or whose best doping isn't settled.", "The undoped values hang on the gap, and the coefficient above all on the assumption that electrons and holes have the same relaxation time. At 900 K they hold only for a perfect crystal, since a real one's defects can outnumber so few carriers. At 300 and 600 K so few carriers cross the gap that they aren't given."]}, "run_times": {"this_property": ["r²SCAN+SOC single point with band energies, 5 runs (34 atoms, 12 k-points): from 43 s (bands at 20 k-points) to 3.7 min (bands at 132 k-points) on 16 vCPUs (AMD EPYC), summing to 11 min.", "r²SCAN+SOC single point with band energies, 5 runs (34 atoms, 12 k-points): from 6.4 min to 11 min (both of those: bands at 169 k-points) on 16 vCPUs (Intel Xeon), summing to 45 min.", "BoltzTraP2, band interpolation and Boltzmann transport, 3 runs (34 atoms, 32 bands): from 29 s (664 irreducible k-points) to 39 s (1,198 irreducible k-points) on 4 vCPUs (AMD EPYC), summing to 99 s.", "Together these used 15 vCPU-hours."]}}